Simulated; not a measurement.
{"formula": "Nd3Zn11", "space_group": "Immm", "property": "relaxed structure and formation energy", "method": {"name": "r²SCAN", "program": "our DFT code", "known_error": "On compounds of trivalent lanthanides with 4f in the core in our tests, it missed measured volumes by 1.5% and five formation enthalpies by 0.1 eV per atom on average. Its competing phases and elements may have used one too. Put on one zero, their energies agreed within 0.13 meV per atom in nine of ten, but about one magnetic run in fifty ended in another state."}, "notes": ["A learned potential took the relaxation's first steps, and DFT finished it. No distortion of lower symmetry was looked for, except any that an order of spins or orbitals brings, so the crystal may be unstable against one.", "The hull is built from a list of measured and predicted phases of these elements, in the same method. Most of those were relaxed by a learned potential and then loosely by DFT, which in a few left the potential's cell as it was.", "The states at the Fermi level are averaged over about 0.1 eV.", "A label such as Nd1 counts that element's sites, in the structure's order.", "The formation energy is relative to double hcp Nd and hcp Zn.", "Our list of phases has no other structure of this formula, so none was compared.", "Nd is calculated as trivalent, with its 4f electrons held in the core, so their moment and levels are left out. Its PAW file is pslibrary's, regenerated with an added f projector that was set by agreement with VASP.", "Holding 4f in the core leaves false steps in formation energy from one lanthanide to the next. The energy above the hull mostly cancels these steps. A frozen 4f shell overstates the lanthanides' contraction. In our r²SCAN tests against measured cells, insulators' volumes were typically 2% too large with Pr or Nd and 1 to 2% too small with Dy to Tm, against 0.5% too large with Y, La or Lu."], "structure": {"cell": {"a": 4.429, "b": 8.806, "c": 13.232}, "sites": [["Nd", "2a", 0, 0, 0], ["Nd", "4i", 0, 0, 0.2955], ["Zn", "2d", 0.5, 0, 0.5], ["Zn", "4h", 0, 0.1828, 0.5], ["Zn", "8l", 0, 0.2816, 0.1397], ["Zn", "8l", 0, 0.3587, 0.344]], "relaxed_in": "r²SCAN", "before_relaxation": {"source": "a calculated one from the Materials Project", "space_group": "Immm", "cell": {"a": 4.458, "b": 9.071, "c": 13.134}, "sites": [["Nd", "2a", 0, 0, 0], ["Nd", "4i", 0, 0, 0.3014], ["Zn", "2d", 0.5, 0, 0.5], ["Zn", "4h", 0, 0.1984, 0.5], ["Zn", "8l", 0, 0.2779, 0.138], ["Zn", "8l", 0, 0.3624, 0.338]]}}, "values": {"formation_energy_eV_per_atom": -0.368, "energy_above_hull_meV_per_atom": 11, "band_gap_eV": 0.0, "states_at_fermi_level_per_eV_per_atom": 0.46, "unenhanced_sommerfeld_coefficient_mJ_per_K2_per_mol_of_atoms": 1.08, "density_g_per_cm3": 7.41, "volume_Å3_per_atom": 18.43, "magnetic_order_without_4f_moments": "none", "dimensions_of_bonding": 3, "is_polar": false, "nearest_neighbours_Å": {"Zn–Zn": 2.49, "Nd–Zn": 3.06}, "neighbours": {"Nd1": "16 Zn (4 at 3.09, 8 at 3.27 and 4 at 3.56 Å) and 2 Nd at 3.91 Å", "Nd2": "16 Zn at 3.06 to 3.50 Å and 1 Nd at 3.91 Å", "Zn1": "8 Zn (4 at 2.67 and 4 at 2.74 Å) and 4 Nd at 3.50 Å", "Zn2": "9 Zn at 2.58 to 3.22 Å and 4 Nd (2 at 3.15 and 2 at 3.56 Å)", "Zn3": "6 Zn at 2.54 to 2.90 Å and 4 Nd (2 at 3.06, 1 at 3.09 and 1 at 3.22 Å)", "Zn4": "5 Zn at 2.49 to 2.79 Å and 5 Nd (2 at 3.14, 1 at 3.22 and 2 at 3.27 Å)"}, "lowest_mixture_of_other_formulas": [{"formula": "NdZn4", "space_group": "Cmcm", "share_of_atoms": 0.893, "formation_energy_eV_per_atom": -0.375, "structure_is_by_analogy": true}, {"formula": "NdZn2", "space_group": "Imma", "share_of_atoms": 0.107, "formation_energy_eV_per_atom": -0.409, "structure_is_from": "the Materials Project"}], "energy_above_that_mixture_meV_per_atom": 11}, "notes_on_the_results": {"notes": ["No lower state came from starting with parallel spins."]}, "run_times": {"relaxation_and_ground_state": ["The learned potential PET-OMat, first guess at the structure, which DFT may not use (14 atoms): 9 s on 4 vCPUs (Intel Xeon).", "Our DFT code, r²SCAN single point, 2 runs (14 atoms): 14 s (135 k-points, light settings) and 30 s (45 k-points, spin-polarised) on 4 vCPUs (AMD EPYC).", "Our DFT code, r²SCAN single point, 3 runs (14 atoms): from 8 s to 13 s (both of those: 135 k-points, spin-polarised, light settings) on 16 vCPUs (AMD EPYC), summing to 34 s.", "Our DFT code, r²SCAN relaxation (14 atoms, 144 k-points, 6 steps): 13 s on 16 vCPUs (AMD EPYC).", "Our DFT code, r²SCAN single point with band energies (14 atoms, 189 k-points, bands at 161 k-points): 14 s on 16 vCPUs (AMD EPYC).", "Together these used 20 vCPU-minutes."]}}